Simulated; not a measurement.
{"formula": "C10H12F6O6", "space_group": "P2_1/c", "property": "relaxed structure and formation energy", "method": {"name": "r²SCAN+rVV10", "program": "dft", "known_error": "On molecular and organic crystals with hydrogen in our tests, none with a Hubbard U, it put 14 formation energies 0.1 eV per atom below their measured enthalpies, and made volumes 5% too small, on average. Its competing phases and elements may have used any of our builds. Put on one zero, their energies agreed within 0.13 meV per atom in nine of ten, but about one magnetic run in fifty ended in another state."}, "notes": ["A learned potential took the relaxation's first steps, and DFT finished it. No distortion of lower symmetry was looked for, except any that an order of spins or orbitals brings, so the crystal may be unstable against one.", "The hull is built from a list of measured and predicted phases of these elements, in the same method. Most of those were relaxed by a learned potential and then loosely by DFT, which in a few left the potential's cell as it was.", "The formation energy leaves out zero-point energy, which matters with so much hydrogen.", "The cohesive energy is relative to free atoms, and not to free molecules.", "An organic compound can lie far above the hull and still keep, since its bonds change only over high barriers.", "The groups are judged by their atoms' distances, and leave out bonds to metals.", "A label such as C1 counts that element's sites, in the structure's order.", "The formation energy is relative to graphite, H₂ molecules, O₂ molecules and F₂ molecules.", "Our list of phases has no other structure of this formula, so none was compared.", "In a crystal of molecules, the gap in r²SCAN+rVV10 was typically 35 to 45% narrower than by G₀W₀ in our tests."], "values": {"formation_energy_eV_per_atom": -0.851, "energy_above_hull_meV_per_atom": 234, "cohesive_energy_eV_per_atom": 4.6, "band_gap_eV": 5.85, "gap_is_direct": false, "least_direct_gap_eV": 5.87, "density_g_per_cm3": 1.86, "volume_Å3_per_atom": 8.97, "magnetic_order": "none", "covalent_groups_of_non_metals_per_formula_unit": {"C10H12F6O6": 1}, "dimensions_of_bonding": 0, "is_polar": false, "nearest_neighbours_Å": {"H–O": 0.98, "C–H": 1.09, "C–O": 1.21, "C–F": 1.34}, "neighbours": {"C1": "2 H at 1.09 Å (109° apart), 1 O at 1.46 Å and 1 C at 1.51 Å (O–C–C 106°)", "C2": "2 H at 1.09 Å (107° apart) and 2 C at 1.51 and 1.52 Å (C–C–C 113°)", "C3": "2 O at 1.21 and 1.32 Å (127° apart) and 1 C at 1.52 Å", "C4": "1 H at 1.10 Å, 1 O at 1.40 Å and 2 C at 1.52 and 1.53 Å", "C5": "3 F (2 at 1.34 and 1 at 1.35 Å) and 1 C at 1.53 Å", "H1, H2, H3, H4 and H5": "1 C at 1.09 to 1.10 Å", "H6": "1 O at 0.98 Å, facing 1 O at 1.78 Å (O–H···O 155°)", "O1": "2 C at 1.32 and 1.46 Å (119° apart)", "O2": "1 C at 1.21 Å", "O3": "1 H at 0.98 Å and 1 C at 1.40 Å", "F1, F2 and F3": "1 C at 1.34 to 1.35 Å"}, "lowest_mixture_of_other_formulas": [{"formula": "(H3O)(HF)F", "space_group": "P2_1/c", "share_of_atoms": 0.618, "formation_energy_eV_per_atom": -1.46, "structure_is_from": "the Materials Project"}, {"formula": "C", "share_of_atoms": 0.25}, {"formula": "CO2", "space_group": "Pa-3", "share_of_atoms": 0.132, "formation_energy_eV_per_atom": -1.384, "structure_is_from": "the Materials Project"}], "energy_above_that_mixture_meV_per_atom": 234}, "structure": {"cell": {"a": 6.997, "b": 4.917, "c": 17.996, "beta": 99.98}, "sites": [["C", "4e", 0.0758, 0.0191, 0.1089], ["C", "4e", 0.0927, 0.5324, 0.5276], ["C", "4e", 0.1697, 0.1075, 0.82], ["C", "4e", 0.3243, 0.1776, 0.3155], ["C", "4e", 0.4299, 0.0993, 0.3944], ["H", "4e", 0.028, 0.2254, 0.1187], ["H", "4e", 0.1337, 0.7448, 0.5215], ["H", "4e", 0.2117, 0.523, 0.6471], ["H", "4e", 0.2127, 0.0914, 0.015], ["H", "4e", 0.2509, -0.0057, 0.2902], ["H", "4e", 0.4773, 0.6239, 0.2454], ["O", "4e", 0.0686, 0.172, 0.8728], ["O", "4e", 0.1488, 0.5921, 0.2802], ["O", "4e", 0.4586, 0.2196, 0.7736], ["F", "4e", 0.3231, 0.5617, 0.9312], ["F", "4e", 0.4057, 0.037, 0.6102], ["F", "4e", 0.4801, 0.1789, 0.937]], "relaxed_in": "r²SCAN+rVV10", "before_relaxation": {"source": "a measured one from the Crystallography Open Database", "space_group": "P2_1/c", "cell": {"a": 7.111, "b": 5.086, "c": 18.142, "beta": 98.4}, "sites": [["C", "4e", 0.0645, 0.0208, 0.1075], ["C", "4e", 0.0892, 0.53, 0.5274], ["C", "4e", 0.179, 0.1121, 0.8223], ["C", "4e", 0.3263, 0.1736, 0.3169], ["C", "4e", 0.4302, 0.1023, 0.3936], ["H", "4e", 0.011, 0.196, 0.115], ["H", "4e", 0.13, 0.708, 0.522], ["H", "4e", 0.187, 0.52, 0.639], ["H", "4e", 0.195, 0.102, 0.017], ["H", "4e", 0.266, 0.02, 0.297], ["H", "4e", 0.482, 0.634, 0.246], ["O", "4e", 0.0753, 0.1714, 0.8744], ["O", "4e", 0.1642, 0.5826, 0.2837], ["O", "4e", 0.4589, 0.2322, 0.7733], ["F", "4e", 0.3255, 0.5445, 0.9324], ["F", "4e", 0.4113, 0.0349, 0.6118], ["F", "4e", 0.4837, 0.1828, 0.9339]]}}, "measured": ["Measured at 120 K: a = 7.111 Å, b = 5.086 Å, c = 18.142 Å and β = 98.40° (Chemical Communications, 2005; COD 7100087). The relaxed volume is 6.1% smaller. In the measured cell, the relaxed fractional coordinates put every atom but H within 0.13 Å of its measured place, and every H within 0.22 Å. A measured place of H is often rough, above all where it was found with X-rays, which hardly see H and put it too near the atom that it is bonded to."], "notes_on_the_results": {"notes": ["Its volume ends 6% smaller than in the measured structure from which it began. The calculation leaves out thermal and zero-point expansion.", "The strongest bonds, judged by their lengths, form separate C₁₀H₁₂O₆F₆ groups, and the shortest contact between those is H–O at 1.78 Å. Between atoms other than H it is O–O at 2.70 Å.", "No moments survive from a start with parallel spins.", "The band gap is indirect, from the zone-boundary point k = (0.5, 0, 0) to a point near k = (0.5, 0.43, 0). The least direct gap lies at a point near k = (0.5, 0.4, 0). Here k is in the reciprocal axes of the conventional cell."]}, "run_times": {"relaxation_and_ground_state": ["The learned potential PET-MAD, first guess at the structure, which DFT may not use (68 atoms): 31 s on 4 vCPUs (AMD EPYC).", "r²SCAN+rVV10 single point (68 atoms, 18 k-points, spin-polarised): 11 s on 16 vCPUs (AMD EPYC).", "r²SCAN+rVV10 relaxation, 2 runs (68 atoms): 17 s (72 k-points, 2 steps) and 69 s (18 k-points, 18 steps) on 16 vCPUs.", "r²SCAN+rVV10 single point with band energies, 2 runs (68 atoms, 18 k-points): 16 s (bands at 58 k-points) and 18 s (bands at 35 k-points) on 16 vCPUs (AMD EPYC).", "Together these used 37 vCPU-minutes."]}}